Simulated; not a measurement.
{"formula": "Ba2ScAg3Sb4", "space_group": "P-4m2", "property": "Bader charges", "method": {"name": "r²SCAN+rVV10, with Bader's analysis of the density", "program": "our DFT code", "known_error": "In our tests on over 100 crystals, our DFT code's and VASP's mean charges of an element differed by 0.01 e in the median, and by about 0.3 e at most, in perchlorates, where our DFT code's match a calculation with all the electrons."}, "notes": ["Sites are numbered by element in the order of the structure's list, and are given only where an element's atoms differ by 0.05 e or more.", "A Bader charge is not an oxidation state: in a salt it's usually smaller, and in an alloy it also counts how the atoms share the space.", "Our own script averages the atoms' charges, and gives any maximum of the density on a bond between two like atoms of a non-metal or metalloid to those atoms.", "Electrons between the atoms, as in an electride, count as an atom's unless the density has a maximum there.", "The values leave out spin–orbit coupling."], "caution": "The crystal's structure or ground state is in some doubt; see the notes after the results.", "values": {"mean_charges_e": {"Ba": 1.3, "Sc": 1.46, "Ag": -0.29, "Sb": -0.8}, "charges_of_unlike_sites_e": {"Sb1": -0.41, "Sb2": -0.42, "Sb3": -1.18}, "mean_basin_volumes_Å3": {"Ba": 28.4, "Sc": 14.4, "Ag": 23.3, "Sb": 34.0}}, "structure": {"cell": {"a": 4.886, "c": 11.606}, "sites": [["Ba", "2g", 0, 0.5, 0.2699], ["Sc", "1a", 0, 0, 0], ["Ag", "1b", 0.5, 0.5, 0], ["Ag", "2g", 0, 0.5, 0.6257], ["Sb", "1c", 0.5, 0.5, 0.5], ["Sb", "1d", 0, 0, 0.5], ["Sb", "2g", 0, 0.5, 0.8646]], "relaxed_in": "r²SCAN+rVV10", "starting_structure": "a calculated one from the Alexandria database"}, "ground_state": {"method": "r²SCAN+rVV10", "program": "our DFT code", "energy_above_hull_meV_per_atom": 94, "magnetic_order": "ferromagnetic", "kind_of_order_is_decided_in_this_method": false}, "notes_on_the_results": {"notes": ["The remaining notes are on the crystal's structure and ground state.", "The magnetic order is undecided, since the lowest states are too close to rank with confidence. DFT often gives a metal weak moments that the real one lacks, so this one's may not be real."]}, "run_times": {"this_property": ["Our DFT code, r²SCAN+rVV10 single point with Bader charges (10 atoms, 392 k-points, spin-polarised): 47 s on 16 vCPUs (AMD EPYC)."]}}